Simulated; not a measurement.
{"formula": "Co2Ni3As2", "space_group": "Ibam", "property": "relaxed structure and formation energy", "method": {"name": "r²SCAN", "program": "dft", "known_error": "On magnetic metals in our tests, it missed measured formation enthalpies by 0.08 eV per atom and volumes by 2% on average. Its competing phases and elements may have used any of our builds. Put on one zero, their energies agreed within 0.13 meV per atom in nine of ten, but about one magnetic run in fifty ended in another state."}, "notes": ["A learned potential took the relaxation's first steps, and DFT finished it. No distortion of lower symmetry was looked for, except any that an order of spins or orbitals brings, so the crystal may be unstable against one.", "The hull is built from a list of measured and predicted phases of these elements, in the same method. Most of those were relaxed by a learned potential and then loosely by DFT, which in a few left the potential's cell as it was.", "In our tests the cohesive energies of 22 transition metals missed by 0.4 eV per atom on average, and a compound carries its elements' errors in proportion.", "The states at the Fermi level are averaged over about 0.1 eV.", "A label such as Ni1 counts that element's sites, in the structure's order.", "Our list of phases has no other structure of this formula, so none was compared.", "r²SCAN puts the magnetic metals Cr, Fe and Co too low in energy beside many of their compounds, so one that has been made can seem unstable, most of all where that element is among its competing phases. In our tests, the formation energies of CoSb, Co₂P, Zr₂Co, HfCo₂, FeGe, FeSi and Cr₃Si lay about 0.1 to 0.2 eV per atom above measured ones, but those of Pt's alloys with Cr or Fe (CrPt₃, FePt, FePt₃ and Fe₃Pt) lay about as far below.", "r²SCAN can give a metal moments that are too large, or that the real one lacks, and can choose the wrong order."], "structure": {"cell": {"a": 5.652, "b": 11.088, "c": 5.184}, "sites": [["Co", "8g", 0, 0.231, 0.25], ["Ni", "4a", 0, 0, 0.25], ["Ni", "8j", 0.1735, 0.4069, 0], ["As", "8j", 0.2315, 0.6233, 0]], "relaxed_in": "r²SCAN", "before_relaxation": {"source": "a calculated one, made by putting other elements into a structure from the Materials Project or the Crystallography Open Database and relaxing it with the learned potential PET-OMat", "space_group": "Ibam", "cell": {"a": 5.699, "b": 11.175, "c": 5.19}, "sites": [["Co", "8g", 0, 0.2315, 0.25], ["Ni", "4a", 0, 0, 0.25], ["Ni", "8j", 0.1691, 0.4104, 0], ["As", "8j", 0.2325, 0.6258, 0]]}}, "values": {"formation_energy_eV_per_atom": -0.103, "energy_above_hull_meV_per_atom": 110, "cohesive_energy_eV_per_atom": 4.27, "band_gap_eV": 0.0, "states_at_fermi_level_per_eV_per_atom": 0.54, "unenhanced_sommerfeld_coefficient_mJ_per_K2_per_mol_of_atoms": 1.28, "density_g_per_cm3": 9.07, "volume_Å3_per_atom": 11.6, "magnetic_order": "antiferromagnetic", "kind_of_order_is_decided_in_this_method": true, "net_moment_μB_per_formula_unit": 0.0, "dimensions_of_bonding": 3, "is_polar": false, "nearest_neighbours_Å": {"Ni–As": 2.31, "Co–As": 2.33}, "neighbours": {"Co": "4 As (2 at 2.33 and 2 at 2.45 Å), 5 Ni (2 at 2.54, 1 at 2.56 and 2 at 2.73 Å) and 4 Co (2 at 2.59 and 2 at 2.86 Å) [CoAs₄ tetrahedron, angles 97 to 118°]", "Ni1": "4 As at 2.42 Å, 6 Ni (4 at 2.48 and 2 at 2.59 Å) and 2 Co at 2.56 Å [NiAs₄ tetrahedron, angles 102 to 115°]", "Ni2": "4 As (1 at 2.31, 1 at 2.42 and 2 at 2.63 Å), 3 Ni (2 at 2.48 and 1 at 2.85 Å) and 4 Co (2 at 2.54 and 2 at 2.73 Å) [1 more As at 3.19 Å]", "As": "6 Ni (1 at 2.31, 3 at 2.42 and 2 at 2.63 Å) and 4 Co (2 at 2.33 and 2 at 2.45 Å)"}, "lowest_mixture_of_other_formulas": [{"formula": "Ni11As8", "space_group": "P4_12_12", "share_of_atoms": 0.679, "formation_energy_eV_per_atom": -0.309, "structure_is_from": "the Materials Project"}, {"formula": "Co", "share_of_atoms": 0.179}, {"formula": "Co3Ni", "space_group": "P6_3/mmc", "share_of_atoms": 0.143, "formation_energy_eV_per_atom": -0.021, "structure_is_from": "the Materials Project"}], "energy_above_that_mixture_meV_per_atom": 110}, "notes_on_the_results": {"notes": ["Through its 4 As, Co shares edges with 4 Co and 3 Ni, and corners with 4 Co (Co–As–Co 108°) and 18 Ni. Through its 4 As, Ni1 shares edges with 2 Co and 6 Ni, and corners with 12 Co and 8 Ni (Ni–As–Ni 122 to 123°). Through its 4 As, Ni2 shares edges with 2 Co and 7 Ni, and corners with 12 Co and 6 Ni (Ni–As–Ni 122 to 160°).", "The formation energy is relative to ferromagnetic fcc Co (lower in r²SCAN than its usual form), ferromagnetic fcc Ni and black As (not its usual form)."]}, "run_times": {"relaxation_and_ground_state": ["The learned potential PET-OMat, first guess at the structure, which DFT may not use (14 atoms): 13 s on 4 vCPUs (AMD EPYC).", "r²SCAN single point, 5 runs: from 14 s (14 atoms, 300 k-points, light settings) to 2.6 min (28 atoms, 294 k-points, spin-polarised) on 4 vCPUs (Intel Xeon 6975P-C), summing to 5.3 min.", "r²SCAN single point, 8 runs (spin-polarised, light settings): from 8 s (14 atoms, 300 k-points) to 2.0 min (28 atoms, 150 k-points) on 16 vCPUs, summing to 5.1 min.", "r²SCAN single point, 3 runs (spin-polarised): from 4 s (14 atoms, 588 k-points) to 4 s (28 atoms, 144 k-points, light settings) on one H100 GPU, summing to 12 s.", "r²SCAN relaxation, 2 runs (spin-polarised): 59 s (14 atoms, 245 k-points, 7 steps) and 99 s (28 atoms, 144 k-points, 6 steps) on 16 vCPUs.", "r²SCAN single point (14 atoms, 300 k-points, spin-polarised, light settings): 59 s on 16 vCPUs (AMD EPYC).", "r²SCAN single point, 3 runs (spin-polarised, light settings): from 2.3 min (28 atoms, 150 k-points) to 15 min (28 atoms, 144 k-points) on 4 vCPUs, summing to 24 min.", "r²SCAN relaxation (14 atoms, 245 k-points, spin-polarised, 7 steps): 55 min on 4 vCPUs (Intel Xeon Platinum 8259CL).", "r²SCAN single point with band energies (28 atoms, 294 k-points, bands at 152 k-points, spin-polarised): 2.7 min on 16 vCPUs (AMD EPYC).", "Together these used 8.6 vCPU-hours and 12 s of an H100."]}}